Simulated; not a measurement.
{"formula": "Fr3Mn2O8", "space_group": "R-3m", "property": "Bader charges", "method": {"name": "r²SCAN+U (U = 1.7 eV on Mn), with Bader's analysis of the density", "program": "our DFT code", "known_error": "In our tests on over 100 crystals, our DFT code's and VASP's mean charges of an element differed by 0.01 e in the median, and by about 0.3 e at most, in perchlorates, where our DFT code's match a calculation with all the electrons."}, "notes": ["A Bader charge is not an oxidation state: in a salt it's usually smaller, and in an alloy it also counts how the atoms share the space.", "Our own script averages the atoms' charges, and gives any maximum of the density on a bond between two like atoms of a non-metal or metalloid to those atoms.", "Electrons between the atoms, as in an electride, count as an atom's unless the density has a maximum there.", "The values leave out spin–orbit coupling.", "The remaining notes are on the crystal's structure and ground state.", "Nearly all the compounds of Fr from which the hull is built are copies of like elements' compounds, so a missing competing phase is likelier than usual.", "r²SCAN+U can choose the wrong magnetic order, or give one to a crystal that really has none."], "caution": "The crystal's structure or ground state is in some doubt; see the notes after the results.", "values": {"mean_charges_e": {"Fr": 0.93, "Mn": 2.03, "O": -0.86}, "mean_basin_volumes_Å3": {"Fr": 37.7, "Mn": 7.4, "O": 17.9}}, "structure": {"cell": {"a": 6.298, "c": 23.663}, "sites": [["Fr", "3a", 0, 0, 0], ["Fr", "6c", 0, 0, 0.2068], ["Mn", "6c", 0, 0, 0.4095], ["O", "6c", 0, 0, 0.3414], ["O", "18h", 0.1401, 0.8599, 0.5676]], "relaxed_in": "r²SCAN+U (U = 1.7 eV on Mn)", "starting_structure": "a guess, made by putting other elements into another crystal's structure, with its cell estimated from like compounds, by learned potentials and a fit to DFT's volumes"}, "ground_state": {"method": "r²SCAN+U", "program": "our DFT code", "energy_above_hull_meV_per_atom": 27, "magnetic_order": "ferromagnetic", "kind_of_order_is_decided_in_this_method": false}, "notes_on_the_results": {"notes": ["The remaining notes are on the crystal's structure and ground state.", "The magnetic order is undecided, since the lowest states are too close to rank with confidence.", "In its magnetic order, a distortion strains the crystal by up to 0.5% and shifts atoms by up to 0.03 Å, which is averaged out in the structure that is given.", "The crystal comes out as a metal with its U, which suits insulators: a U favours moments, and an order of charges or orbitals that would open a gap can be missed."]}, "run_times": {"this_property": ["Our DFT code, r²SCAN+U single point with Bader charges (13 atoms, 8×8×8 k-mesh, spin-polarised): 1.8 min on 16 vCPUs (Intel Xeon)."]}}